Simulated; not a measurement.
{"formula": "Mg4NiAu2", "space_group": "R-3m", "property": "Mössbauer parameters", "of": {"nucleus": "197Au"}, "method": {"name": "r²SCAN", "program": "dft", "known_error": "Those of linear gold(I) were 11 to 38% too small, and those of square-planar gold(III) up to 1.9 mm/s off, most of all where the measured one is near zero."}, "notes": ["Spin–orbit coupling is left out, which can move the gradients at and beside Au. In our tests it moved some heavy elements' by next to nothing, and Bi's in Bi₂Se₃ by over half.", "The line was fitted to shifts from −1.47 to +2.45 mm/s, so one outside that range may be further off."], "structure": {"cell": {"a": 4.473, "c": 21.796}, "sites": [["Mg", "6c", 0, 0, 0.1262], ["Mg", "6c", 0, 0, 0.3767], ["Ni", "3a", 0, 0, 0], ["Au", "6c", 0, 0, 0.2533]], "relaxed_in": "r²SCAN", "starting_structure": "a calculated one from the Alexandria database"}, "values": {"sites": {"Au": {"isomer_shift_mm_per_s": null, "quadrupole_splitting_mm_per_s": -0.29, "Vzz_1e21_V_per_m2": -2.69, "asymmetry": 0, "Vzz_axis": "along c (towards a neighbouring Mg)"}}}, "ground_state": {"method": "r²SCAN", "program": "dft", "energy_above_hull_meV_per_atom": 31, "magnetic_order": "none"}, "notes_on_the_results": {"notes": ["The parameters are for atoms at rest. Velocities are for the γ ray of 77.3 keV. The splitting has the sign of eQVzz, for the ground level's tabulated quadrupole moment Q of +547 mb (Stone, IAEA, INDC(NDS)-0833, 2021).", "At Au the isomer shift comes out as +5.66 mm/s.", "By Löwdin's projections in the DFT code, Au's d orbitals hold 9.83 electrons, and dxy + dx²−y² − (dxz + dyz)/2 − dz² is 0.00, with z along the axis of Vzz. These counts move charge from anions to cations, so they compare only between sites with like neighbours, and to about 0.03 electron. A positive imbalance makes Vzz more positive, but uneven p orbitals, which aren't counted, often outweigh it.", "The isomer shift is against a source in Pt, from the density at the nucleus by a straight line that is fitted to the measured shifts of 12 sites. It misses those by nearly a fifth of their range, so the shift isn't given as a value."]}, "run_times": {"this_property": ["r²SCAN single point with electric field gradients (7 atoms, 2,916 k-points): 39 s on 4 vCPUs (Intel Xeon).", "r²SCAN single point with electric field gradients on a coarser k-mesh as a check (7 atoms, 1,372 k-points): 50 s on 4 vCPUs (Intel Xeon).", "r²SCAN single point (7 atoms, 864 k-points): 21 s on 4 vCPUs (AMD EPYC).", "Together these used 7.3 vCPU-minutes."]}}